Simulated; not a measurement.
{"formula": "CoPtO4", "space_group": "P2_1/c", "property": "orbital make-up of the electronic states", "method": {"name": "r²SCAN+U (U = 2.3 eV on Co), with Löwdin's projections of the states", "program": "our DFT code", "known_error": "In our tests on eleven compounds of Cr to Ni, VASP's U, which acts on other orbitals than our DFT code's, gave the d states 1 to 9 points more of the valence edge, in one made the lowest empty state another band's, and moved the d states' centre up by up to 0.4 eV and the anion's p down by up to 0.6 in the five where those were compared, while another choice of orbitals often changes a share by 10 to 60% of itself."}, "notes": ["Our DFT code projects the states on free atoms' orbitals, made orthogonal by Löwdin's method, and our own script averages over energy, so counts and shares are approximate.", "A shell's centre is the mean energy of the middle 80% of its filled states, over all its element's atoms, and its marks are the means around their 10% and 90% points. Its count includes its share of the bonds, so a formally empty shell has one too.", "What a shell has below the lowest energy that is counted, as in the 2s bands of N, O and F, is left out, so its count can be short.", "Energies are from the Fermi level, and states are counted down to −12 eV. A shell may have gaps between its marks, so its centre is a mean and needn't be a level. Weight in a distant band can pull a mark far out, and the centre too.", "The U lowers the filled states of the shell that it acts on and raises the empty ones, so these figures depend on its size.", "Densities of states are of both spins, and are converged to about 5%, except beside narrow peaks and in dips. Those at the Fermi level are averaged over about 0.1 eV, so beside a steep edge they take in its tail.", "The rest of the states lies in shells that aren't named, such as most elements' outer s, or in no orbital, as between the atoms. Most metals' empty p shells aren't projected on, so their neighbours' counts and shares take in part of that weight.", "These states are calculated without spin–orbit coupling, which would split Pt 5d.", "The remaining notes are on the crystal's structure and ground state.", "r²SCAN+U can choose the wrong magnetic order, or give one to a crystal that really has none."], "caution": "The crystal's structure or ground state is in some doubt; see the notes after the results.", "structure": {"cell": {"a": 5.396, "b": 4.345, "c": 5.415, "beta": 112.54}, "sites": [["Co", "2a", 0, 0, 0], ["Pt", "2d", 0.5, 0, 0.5], ["O", "4e", 0.1568, 0.222, 0.3274], ["O", "4e", 0.3259, 0.7133, 0.6569]], "relaxed_in": "r²SCAN+U (U = 2.3 eV on Co)", "starting_structure": "a calculated one from the Alexandria database"}, "values": {"filled_shells": {"Co 3d": {"electrons_per_atom": 7.1, "centre_eV": -3.19, "lower_mark_eV": -6.0, "upper_mark_eV": -1.3}, "Pt 5d": {"electrons_per_atom": 7.4, "centre_eV": -4.85, "lower_mark_eV": -8.1, "upper_mark_eV": -1.3}, "O 2p": {"electrons_per_atom": 4.9, "centre_eV": -4.14, "lower_mark_eV": -7.6, "upper_mark_eV": -1.0}}, "states_at_the_fermi_level_per_eV_per_atom": 0.36, "mean_states_per_eV_per_atom_in_ranges_from_the_fermi_level": {"−1.5 to 0 eV": 0.55, "−0.3 to 0 eV": 0.39, "0 to 0.3 eV": 0.34, "0 to 1.5 eV": 0.18}, "shares_at_the_fermi_level_percent": {"O 2p": 63, "Pt 5d": 21, "Co 3d": 14, "the rest": 2}, "states_at_the_fermi_level_per_eV_per_atom_of_its_element": {"Co 3d": 0.3, "Pt 5d": 0.45, "O 2p": 0.34}}, "ground_state": {"method": "r²SCAN+U", "program": "our DFT code", "energy_above_hull_meV_per_atom": 42, "magnetic_order": "ferromagnetic"}, "notes_on_the_results": {"notes": ["Within 1.5 eV of the Fermi level the density of states, per eV and atom and averaged over about 0.1 eV, is highest (0.93) at the lower end of that range. Within 1.5 eV of the Fermi level it is lowest (0.002) at +0.85 eV.", "The remaining notes are on the crystal's structure and ground state.", "Another structure of this formula, one from Alexandria in space group Fdd2, lies 8 meV per atom below the crystal.", "The crystal comes out as a metal with its U, which suits insulators: a U favours moments, and an order of charges or orbitals that would open a gap can be missed."]}, "run_times": {"this_property": ["Our DFT code, r²SCAN+U single point with density of states (12 atoms, 392 k-points, 2,535-point k-mesh for the density of states, spin-polarised): 76 s on 16 vCPUs (AMD EPYC)."]}}